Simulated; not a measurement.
{"formula": "CuSbOSe", "space_group": "Aem2", "property": "surface energy and band edges", "of": {"face": "(1 0 0)", "terminations": ["half a plane of Sb, with 2 O at 1.18 Å beneath it as cut", "half a plane of Sb, with Se at 1.75 Å beneath it as cut"]}, "method": {"name": "r²SCAN on a slab", "program": "dft"}, "notes": ["The cut leaves half of one plane on each side, and a face that ends in a whole plane can have very different values.", "The cut breaks 6.2 Sb–O (2.03 Å) and 3.1 Sb–Se (2.77 Å) bonds per nm², besides 6.2 Sb–O (2.74 Å) and 6.2 Sb–Se (3.37 Å) contacts, for the two new faces together.", "The slab's two sides differ, so its energy and stress are their means, and any pair of numbers is in the order of the terminations.", "The slab is bare and stoichiometric. A learned potential (PET-OMat) chose its cut.", "The values leave out spin–orbit coupling.", "The remaining notes are on the crystal's structure and ground state.", "r²SCAN puts Cu's and Ag's filled d levels too high, so such a compound's gap is typically 0.6 to 1.1 eV too narrow, and can close."], "caution": "Some of these results are doubtful; see the notes after them.", "values": {"mean_surface_energy_J_per_m2": null, "ionisation_energy_eV": null, "electron_affinity_eV": null}, "structure": {"cell": {"a": 8.858, "b": 5.559, "c": 5.834}, "sites": [["Cu", "4a", 0, 0, 0], ["Sb", "4c", 0.3662, 0.25, 0.1527], ["O", "4b", 0.5, 0, 0.5019], ["Se", "4c", 0.1693, 0.25, 0.7833]], "relaxed_in": "r²SCAN", "starting_structure": "a calculated one from the Open Quantum Materials Database", "slab": {"atoms": 48, "thickness_A": 26.6, "surface_cell": {"a": 5.56, "b": 5.83, "gamma": 90.0}}}, "ground_state": {"method": "r²SCAN", "program": "dft", "energy_above_hull_meV_per_atom": 73, "magnetic_order": "none"}, "notes_on_the_results": {"notes": ["As cut, the slab has an electric field inside, from a polar cut or from charge that passes between its sides, and it wasn't relaxed. Another termination of this face needn't have one. Such a field tilts a slab's levels, and makes its energy depend on its thickness. So its figures are unreliable, and none is given as a value."], "on_the_method": {"known_error": "None applies, since it gives no value."}}, "run_times": {"this_property": ["The learned potential PET-OMat, first guess at the structure, which DFT may not use (8 atoms): 11 s on 4 vCPUs (AMD EPYC).", "The learned potential PET-OMat, screening and relaxations of candidate slabs, 6 runs (at most 128 atoms): from 76 s (1 face) to 6.5 min (12 faces) on 16 vCPUs, summing to 17 min.", "r²SCAN single point, 26 runs: from 18 s (16 atoms, 144 k-points) to 8.9 min (80 atoms, 42 k-points, cell with vacuum) on 16 vCPUs, summing to 53 min.", "r²SCAN single point, 8 runs: from 20 s (8 atoms, 225 k-points) to 68 s (16 atoms, 120 k-points) on 4 vCPUs (Intel Xeon), summing to 4.5 min.", "r²SCAN relaxation in a fixed cell, 2 runs (12 k-points, cell with vacuum): 47 s (40 atoms, 9 steps) and 1.9 min (64 atoms, 7 steps) on 16 vCPUs.", "r²SCAN single point with band energies (64 atoms, 15 k-points, bands at 18 k-points, cell with vacuum): 2.2 min on 16 vCPUs (AMD EPYC).", "r²SCAN single point with band energies, 2 runs (8 atoms, bands at 1 k-point): 11 s (128 k-points) and 12 s (147 k-points) on 4 vCPUs (Intel Xeon).", "HSE06 single point with band energies (8 atoms, 147 k-points, bands at 4 k-points): 53 s on 16 vCPUs (AMD EPYC).", "HSE06 single point (40 atoms, 6 k-points, cell with vacuum): 94 s on 16 vCPUs (AMD EPYC).", "Together these used 21 vCPU-hours.", "These runs were for 9 cuts of its faces together."]}}